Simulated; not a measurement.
{"material": "amorphous Nb₀.₇Si₀.₃O₂.₃₅ on SiGe", "family": "amorphous insulators on silicon, germanium and other cubic channels", "design": {"channel": "SiGe", "host": "Nb", "guest": "Si", "share": 0.3, "nitrogen": 0}, "what": "one cell of amorphous Nb₀.₇Si₀.₃O₂.₃₅", "formula": "Nb22O73Si9", "method": "Quenched from the melt with the learned potential PET-MAD, which also gave the vibrations, and relaxed with its cell in r²SCAN (our DFT code). The gap with vibrations is from one snapshot, so its difference from the gap at rest is noisy. A gap is at Γ. It passes over one filled level for every 20 anions, and up to as many empty ones that are spread over fewer than ten atoms. Our DFT code is version 0.2.0, and VASP is version 6.6.1, in our patched build r10. PET-MAD gives forces in two ways, as the gradient of its energy and by a quicker direct prediction, which needn't agree with it. This cell was quenched with the gradient, and the glasses in the method's own check against measurements with the direct forces. The optical permittivity is from r²SCAN in VASP.", "check_against_measurements": {"summary": "This method failed its check, against internal photoemission from one group on 12 channels and photoemission from seven groups on silicon. Between channels, a change in the insulator's conduction edge over the channel's valence edge was 0.68 eV off (root mean square), where 0.5 was allowed and predicting no change gives 0.70. A change of insulator was 0.69 eV off for electrons, against 0.64, and 0.87 for holes, against 0.92. Without silica, both were about twice as far off as predicting no change. Against internal photoemission, the conduction edges of insulators other than silica lay 0.5 eV too low on silicon, on average, and 0.5 eV too high on germanium. Barriers for holes were 0.7 eV too high on average, and Al₂O₃'s and HfO₂'s on silicon 0.9 to 2.3 eV too high. Nine of the alloy channels weren't compared, SiGe among them. The channel's gap, which the barrier for electrons subtracts, is unchecked, as are the density, the permittivity and the bonds.", "properties": {}}, "caveats": ["By our own rule, a cell is partly crystallised if its cations' strongest Bragg peak is over half a perfect crystal's. Glassy ones have 0.15 to 0.4 of it, and some lie between.", "The hybrid's gaps of these glasses can miss those of real films by about 2 eV either way. Silica's is 9.9 eV against a measured 8.9 (Afanas'ev and Stesmans, 2000)."], "quench_ps": 14.1, "partly_crystallised": false, "density_g_cm3": 3.196, "optical_permittivity_zz": 3.363, "gap_ev": {"r2scan": 3.459, "hse06": 4.49, "dielectric_dependent_pbe0": 5.684, "dielectric_dependent_pbe0_with_vibrations": 5.415}, "cations": {"Nb": {"anions_around": 4.909, "median_bond_angstrom": 1.918}, "Si": {"anions_around": 4.0, "median_bond_angstrom": 1.616}}, "largest_force_left_ev_angstrom": 0.051, "structure_from_learned_potential": {"lattice_angstrom": [[12.188, 0.0, 0.0], [0.0, 12.188, 0.0], [0.0, 0.0, 12.188]], "sites_fractional": [["O", 0.6818, 0.5234, 0.9535], ["Nb", 0.6392, 0.1877, 0.4122], ["Nb", 0.6083, 0.6538, 0.5943], ["O", 0.0689, 0.8957, 0.6537], ["Nb", 0.8323, 0.7558, 0.204], ["O", 0.1753, 0.1941, 0.202], ["O", 0.7639, 0.8524, 0.4794], ["Nb", 0.6858, 0.3732, 0.9902], ["O", 0.4807, 0.6309, 0.644], ["O", 0.3632, 0.4283, 0.2264], ["Nb", 0.0629, 0.4201, 0.9603], ["O", 0.7579, 0.9278, 0.891], ["O", 0.1997, 0.3595, 0.3443], ["O", 0.306, 0.3831, 0.6424], ["O", 0.5985, 0.9424, 0.3725], ["Nb", 0.263, 0.3599, 0.4868], ["O", 0.6546, 0.5361, 0.4996], ["O", 0.0485, 0.704, 0.7482], ["Nb", 0.0073, 0.6291, 0.4042], ["O", 0.2135, 0.7712, 0.1321], ["O", 0.98, 0.5195, 0.2845], ["Nb", 0.4514, 0.9804, 0.3193], ["O", 0.0683, 0.7252, 0.9587], ["O", 0.1146, 0.36, 0.5497], ["O", 0.9394, 0.4564, 0.0585], ["O", 0.633, 0.3403, 0.4163], ["O", 0.3018, 0.2126, 0.4823], ["O", 0.0488, 0.7115, 0.5336], ["O", 0.1751, 0.8929, 0.3195], ["O", 0.4623, 0.1667, 0.6448], ["Si", 0.0138, 0.7744, 0.6427], ["Si", 0.0001, 0.665, 0.8639], ["Si", 0.5441, 0.0229, 0.0506], ["O", 0.5172, 0.1442, 0.3452], ["O", 0.93, 0.3098, 0.2291], ["O", 0.9458, 0.51, 0.5026], ["O", 0.7097, 0.5862, 0.7142], ["Si", 0.6577, 0.8288, 0.4014], ["O", 0.7971, 0.9851, 0.6441], ["Nb", 0.631, 0.8946, 0.8356], ["O", 0.4642, 0.1151, 0.0016], ["O", 0.3155, 0.059, 0.2895], ["O", 0.1425, 0.6617, 0.3425], ["O", 0.7671, 0.1729, 0.7319], ["O", 0.5454, 0.3106, 0.9906], ["Si", 0.646, 0.4718, 0.3838], ["Nb", 0.2424, 0.3315, 0.1877], ["O", 0.6724, 0.8065, 0.6754], ["O", 0.9071, 0.7233, 0.3484], ["Nb", 0.3562, 0.101, 0.58], ["Nb", 0.2521, 0.7576, 0.2734], ["O", 0.7577, 0.4792, 0.3128], ["Si", 0.4298, 0.2407, 0.9868], ["O", 0.01, 0.2932, 0.9033], ["O", 0.6212, 0.7364, 0.8747], ["Nb", 0.9131, 0.1804, 0.2991], ["O", 0.2451, 0.0579, 0.6903], ["O", 0.7613, 0.1475, 0.3295], ["Si", 0.4054, 0.5149, 0.3169], ["O", 0.82, 0.6198, 0.1449], ["O", 0.5381, 0.9281, 0.9537], ["O", 0.8846, 0.0878, 0.164], ["O", 0.0075, 0.1148, 0.7633], ["O", 0.9154, 0.2587, 0.4467], ["Si", 0.7789, 0.859, 0.61], ["Nb", 0.7253, 0.6318, 0.8539], ["O", 0.9209, 0.327, 0.6866], ["O", 0.579, 0.7485, 0.4715], ["Nb", 0.1676, 0.0386, 0.255], ["O", 0.7034, 0.769, 0.2921], ["O", 0.3847, 0.8465, 0.3063], ["Nb", 0.8914, 0.215, 0.8178], ["Nb", 0.9646, 0.3641, 0.5476], ["O", 0.6719, 0.0626, 0.0562], ["Nb", 0.1154, 0.0037, 0.7553], ["Nb", 0.8234, 0.0143, 0.0466], ["Nb", 0.8702, 0.4639, 0.1973], ["O", 0.5394, 0.5138, 0.3173], ["O", 0.1457, 0.9824, 0.1159], ["O", 0.9561, 0.9343, 0.9981], ["O", 0.6085, 0.0166, 0.7374], ["Nb", 0.329, 0.3932, 0.7975], ["O", 0.4086, 0.9962, 0.4841], ["O", 0.5022, 0.9846, 0.169], ["Si", 0.7039, 0.0782, 0.6671], ["O", 0.0112, 0.5339, 0.868], ["O", 0.4293, 0.4871, 0.8279], ["O", 0.3446, 0.2753, 0.0803], ["O", 0.7846, 0.3207, 0.8912], ["Nb", 0.0729, 0.8535, 0.0504], ["O", 0.6608, 0.1245, 0.5505], ["O", 0.986, 0.7997, 0.1624], ["O", 0.7417, 0.3677, 0.1258], ["O", 0.3543, 0.6342, 0.2912], ["O", 0.8612, 0.1211, 0.933], ["O", 0.7861, 0.8703, 0.1115], ["O", 0.8675, 0.6884, 0.8759], ["O", 0.3656, 0.4671, 0.438], ["O", 0.8824, 0.7872, 0.6468], ["O", 0.3747, 0.2597, 0.8674], ["O", 0.1413, 0.9379, 0.882], ["O", 0.2005, 0.4276, 0.88], ["O", 0.1479, 0.4075, 0.0965], ["O", 0.0342, 0.0899, 0.3324]]}, "structure_after_r2scan": {"lattice_angstrom": [[12.142, -0.135, 0.139], [-0.135, 12.355, 0.054], [0.139, 0.054, 12.002]], "sites_fractional": [["O", 0.6771, 0.5184, 0.9568], ["Nb", 0.6341, 0.1985, 0.4149], ["Nb", 0.5986, 0.6539, 0.595], ["O", 0.0635, 0.9011, 0.652], ["Nb", 0.8326, 0.7489, 0.203], ["O", 0.1744, 0.1893, 0.2046], ["O", 0.7565, 0.8458, 0.4721], ["Nb", 0.6887, 0.3699, 0.9898], ["O", 0.4711, 0.6275, 0.6497], ["O", 0.3618, 0.433, 0.2162], ["Nb", 0.0728, 0.4205, 0.9568], ["O", 0.757, 0.931, 0.8913], ["O", 0.2049, 0.3528, 0.3456], ["O", 0.3251, 0.3864, 0.6405], ["O", 0.5952, 0.9316, 0.3595], ["Nb", 0.2713, 0.3667, 0.4879], ["O", 0.6442, 0.5412, 0.4955], ["O", 0.0434, 0.7089, 0.7436], ["Nb", 0.0058, 0.6287, 0.4053], ["O", 0.2151, 0.7799, 0.1257], ["O", 0.9801, 0.515, 0.2878], ["Nb", 0.4469, 0.9794, 0.3271], ["O", 0.0632, 0.7304, 0.9578], ["O", 0.125, 0.3747, 0.5555], ["O", 0.9466, 0.4569, 0.0562], ["O", 0.6139, 0.3478, 0.415], ["O", 0.3146, 0.2218, 0.4854], ["O", 0.0468, 0.72, 0.5277], ["O", 0.167, 0.8871, 0.3172], ["O", 0.4632, 0.1714, 0.6544], ["Si", 0.0088, 0.7803, 0.6389], ["Si", 0.0014, 0.6641, 0.8632], ["Si", 0.5381, 0.0183, 0.051], ["O", 0.5211, 0.1408, 0.3433], ["O", 0.9351, 0.3088, 0.226], ["O", 0.9471, 0.5129, 0.5097], ["O", 0.7016, 0.589, 0.7132], ["Si", 0.65, 0.8202, 0.3951], ["O", 0.7925, 0.9847, 0.6295], ["Nb", 0.6305, 0.8923, 0.8375], ["O", 0.4656, 0.1089, 0.9927], ["O", 0.3067, 0.0554, 0.3088], ["O", 0.1423, 0.6579, 0.3378], ["O", 0.7754, 0.1629, 0.7347], ["O", 0.5507, 0.3012, 0.9924], ["Si", 0.6385, 0.4764, 0.3792], ["Nb", 0.2443, 0.3256, 0.1877], ["O", 0.6662, 0.8068, 0.6745], ["O", 0.9031, 0.7166, 0.3486], ["Nb", 0.3602, 0.1082, 0.5825], ["Nb", 0.2497, 0.7587, 0.2683], ["O", 0.7554, 0.477, 0.312], ["Si", 0.4333, 0.2334, 0.9859], ["O", 0.0158, 0.296, 0.9001], ["O", 0.6253, 0.736, 0.881], ["Nb", 0.9169, 0.1834, 0.3018], ["O", 0.2435, 0.0608, 0.6889], ["O", 0.7621, 0.1667, 0.3363], ["Si", 0.4044, 0.5223, 0.3032], ["O", 0.8251, 0.6152, 0.1407], ["O", 0.5345, 0.9217, 0.9573], ["O", 0.8794, 0.0845, 0.1734], ["O", 0.0094, 0.1129, 0.7685], ["O", 0.9297, 0.2637, 0.4486], ["Si", 0.7729, 0.8584, 0.6034], ["Nb", 0.721, 0.6281, 0.8557], ["O", 0.9254, 0.3258, 0.6883], ["O", 0.5655, 0.7481, 0.4726], ["Nb", 0.1627, 0.0351, 0.2615], ["O", 0.6981, 0.754, 0.2899], ["O", 0.3761, 0.8472, 0.3202], ["Nb", 0.8944, 0.2136, 0.8226], ["Nb", 0.9731, 0.3686, 0.5501], ["O", 0.6671, 0.0539, 0.0643], ["Nb", 0.1138, 0.0039, 0.756], ["Nb", 0.8205, 0.0115, 0.0544], ["Nb", 0.8731, 0.4627, 0.1958], ["O", 0.5392, 0.5214, 0.305], ["O", 0.1457, 0.9844, 0.1172], ["O", 0.9544, 0.9395, 0.0004], ["O", 0.6085, 0.0137, 0.738], ["Nb", 0.3444, 0.3927, 0.7977], ["O", 0.4199, 0.0013, 0.494], ["O", 0.4833, 0.986, 0.1695], ["Si", 0.7049, 0.0768, 0.6653], ["O", 0.0265, 0.537, 0.8664], ["O", 0.4518, 0.4776, 0.8325], ["O", 0.3507, 0.2652, 0.0852], ["O", 0.7885, 0.3234, 0.8863], ["Nb", 0.0738, 0.8601, 0.0458], ["O", 0.6601, 0.1342, 0.5535], ["O", 0.9842, 0.8017, 0.1607], ["O", 0.7465, 0.3646, 0.1256], ["O", 0.3549, 0.639, 0.2731], ["O", 0.8591, 0.1268, 0.944], ["O", 0.7855, 0.867, 0.116], ["O", 0.867, 0.6758, 0.8759], ["O", 0.363, 0.4805, 0.4295], ["O", 0.8767, 0.7905, 0.6416], ["O", 0.3769, 0.2579, 0.8676], ["O", 0.1414, 0.9357, 0.8834], ["O", 0.2131, 0.4305, 0.8765], ["O", 0.1511, 0.3992, 0.095], ["O", 0.0304, 0.0867, 0.34]]}, "run_times": ["r²SCAN and HSE06 on the channel's crystal in our DFT code (8 atoms): 40 s on 16 vCPUs (AMD EPYC).", "melt and quench of the insulator on the channel with PET-MAD, 10 runs (228 atoms): 919 to 1,543 s each on 16 vCPUs (AMD EPYC).", "r²SCAN relaxation of the stack in our DFT code, 10 runs (228 atoms): 334 to 1,679 s each on 16 vCPUs (AMD EPYC, Intel Xeon).", "melt, quench and vibrations of the glass with PET-MAD, on its energy's gradient, 6 runs (104 atoms): 2,928 to 3,468 s each on 4 vCPUs (AMD EPYC, Intel Xeon).", "r²SCAN relaxation of the glass in our DFT code, 6 runs (104 atoms): 152 to 930 s each on 16 vCPUs (AMD EPYC, Intel Xeon).", "levels of the glass in our DFT code, once with HSE06 and twice with dielectric-dependent PBE0, 6 runs (104 atoms): 268 to 694 s each on 16 vCPUs (AMD EPYC, Intel Xeon)."]}